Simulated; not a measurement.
{"formula": "Rb2Sr(SeO4)2", "space_group": "R-3m", "property": "lattice thermal conductivity", "of": {"temperature_K": 300}, "method": {"name": "harmonic phonons by finite displacements in r²SCAN", "program": "Our DFT code for the forces and phonopy 4.13 for the interpolation, with our own scripts for the force constants and sums", "known_error": "In our tests of r²SCAN, 11 of 136 crystals with a measured structure had an imaginary mode, and in 7 crystals whose lowest mode was at 20i to 73i cm⁻¹, VASP's lay within 9 cm⁻¹ of it."}, "notes": ["Wavevectors q are in the reciprocal axes of the conventional cell.", "The remaining notes are on the crystal's structure and ground state.", "The gap in r²SCAN is typically 20 to 30% too narrow, by our tests."], "caution": "Some of these results are doubtful; see the notes after them.", "structure": {"cell": {"a": 5.756, "c": 22.013}, "sites": [["Rb", "6c", 0, 0, 0.1985], ["Sr", "3a", 0, 0, 0], ["Se", "6c", 0, 0, 0.3974], ["O", "6c", 0, 0, 0.323], ["O", "18h", 0.1564, 0.8436, 0.5778]], "relaxed_in": "r²SCAN", "starting_structure": "a calculated one from the Materials Cloud three-dimensional crystals database, as copied in the data set Massive Atomic Diversity"}, "values": {"conductivity_W_per_m_K": null}, "ground_state": {"method": "r²SCAN", "program": "our DFT code", "energy_above_hull_meV_per_atom": 0, "magnetic_order": "none"}, "notes_on_the_results": {"notes": ["No conductivity was calculated, since the Boltzmann equation needs every phonon to be real.", "There are imaginary modes at 4 of the 4 wavevectors that were calculated. The lowest calculated mode is 59i cm⁻¹ at q = (0, 0, 3/2). It has 56% of its kinetic energy on O and 41% on Sr, and moves the atoms mostly perpendicular to c. O moves furthest. So the crystal would distort at 0 K, unless zero-point motion prevents it. Heat can make such a structure stable, which harmonic phonons can't show."]}, "run_times": {"this_property": ["Our DFT code, r²SCAN single point, 13 runs (13 atoms, 4×4×4 k-mesh): 13 to 27 s each on 4 vCPUs, summing to 4.3 min.", "Our DFT code, r²SCAN single point, 32 runs (26 atoms, 32 k-points): 11 to 17 s each on 16 vCPUs, summing to 7.2 min.", "Our DFT code, r²SCAN DFPT permittivity and Born charges with their ground state (13 atoms, 49 k-points, further k-points of its own for the field's response): 10 s on 16 vCPUs (AMD EPYC).", "phonopy, phonon spectrum and thermal properties from given force constants (13 atoms): 10 s on 4 vCPUs (Intel Xeon).", "phonopy, phonon density of states from given force constants (13 atoms): 5 s on 4 vCPUs (Intel Xeon).", "Together these used 2.3 vCPU-hours."]}}